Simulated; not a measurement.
{"title": "Diffusion of Rh through Re, by vacancies", "series": ["Guests in Re, on the host's site", "Rh in elemental metals, on the host's site"], "method": "Plane-wave PAW DFT in our DFT code, in a neutral periodic cell of the ideal crystal, of fixed size, at 0 K, with no zero-point energy or spin–orbit coupling. The learned potential PET-OMat-S 1.0 proposed starting structures, and gives none of the values. r²SCAN relaxed them with quicker settings: a 2×2×2 k-mesh, a smearing of 0.2 eV, coarser grids, larger cores for a host's late metals, and plane waves that fade out around 390 eV. r²SCAN's energies are single points at those structures, on a 6×6×5 mesh (interpolated from a coarser one) with that cutoff at 450 eV and a search for lower electronic and magnetic states, and are extrapolated from a smearing of 0.1 eV to none. PBEsol, RPBE and optB86b-vdW gave single points on the coarse mesh, with spin only where r²SCAN has moments and with those structures stretched to each one's own lattice, and take r²SCAN's correction for the mesh.", "search": "The potential found 8 forms and tried 26 paths between them. r²SCAN then made 9 relaxations, screened the saddles that could matter by single points, and made 4 climbing-image elastic bands, from bent starts. No saddle's vibrations were calculated. The search allows one vacancy, within 5.0 Å of the guest, and at most one host atom on a wrong site, so it leaves out clusters of vacancies. This is diffusion through the perfect lattice, while in a real film grain boundaries are often much faster.", "definitions": "The migration barrier is the highest saddle of the lowest path found on which the guest can travel without end, over the defect's lowest form. The pair has to travel as a whole, so the vacancy must also get round the guest, or leave it and come back. A binding energy is positive where the two attract. The activation energies are the highest saddle over the lone guest on its site, with and without the cost of making the vacancy, and hold at low temperature while few guests are paired. But where a vacancy costs less than the binding energy, most guests on these sites are paired in equilibrium, so the one with equilibrium vacancies counts from the pair, and equals the migration barrier. Clusters aren't allowed for. A guest that prefers another sort of site has to pay that difference too. A removed host atom joins the host. A relaxation volume is by how much the defect would swell the crystal at a fixed shape (which the bulk modulus also assumes), and directions are on the conventional cell's three axes.", "known_errors": "Against measurements, the main method's activation energies were 7% off on average (0.23 eV, and at worst 32% too low, for Pt in Pt) for self-diffusion in 9 metals, and 6% off on average (0.22 eV, and at worst 17% too high, for Al in Zr) for 14 solutes in Ni, W, Ti and Zr. Differences between guests in one host were off by 0.28 eV, which is 74% of their mean size, and 10 of the 11 over 0.3 eV had the right sign. That misses our mark for the differences. The barrier wasn't checked apart from the other terms. In tests, a final mesh 1.6 times as dense moved 9 barriers by 0.01 eV on average (0.4% of their size, and 0.03 eV at most), and 21 vacancies' formation energies by 0.03 eV on average (1.4% of their size, and 0.13 eV at most). Cells of twice the size moved 14 barriers by 0.09 eV on average (3.0% of their size, and 0.39 eV at most), and 12 vacancies' formation energies by 0.07 eV on average (2.3% of their size, and 0.29 eV at most). VASP in our DFT code's place moved 7 barriers by 0.01 eV on average (0.3% of their size, and 0.02 eV at most), and 4 vacancies' formation energies by 0.01 eV on average (0.3% of their size, and 0.02 eV at most). The search can miss a lower path or form. Of 53 routes that a test searched again, twice as hard and with other potentials, 4 ended with a saddle or a resting form over 0.1 eV lower, and 2 with one that much higher, by up to 23% of the barrier. Binding energies are less sure in proportion. The denser mesh moved 7 of them by 0.03 eV on average (9% of their size, and 0.06 eV at most), and the larger cells moved 10 by 0.04 eV (10%, and 0.14 eV at most).", "host": {"name": "Re", "structure": "hexagonal close-packed", "space_group": "P6_3/mmc (194)", "r²SCAN lattice constants, Å": [2.759, 2.759, 4.46], "r²SCAN bulk modulus, GPa": 387, "supercell": "96 sites, at least 11.04 Å from their images"}, "values": {"migration barrier, eV": {"r²SCAN": 2.1, "PBEsol": 2.17, "RPBE": 1.92, "optB86b-vdW": 2.04}, "vacancy's formation energy, eV": {"r²SCAN": 3.25, "PBEsol": 3.49, "RPBE": 3.13, "optB86b-vdW": 3.33}, "activation energy with equilibrium vacancies, eV": {"r²SCAN": 5.3, "PBEsol": 5.6, "RPBE": 5.0, "optB86b-vdW": 5.32}, "binding energy of the lowest pair, eV": {"r²SCAN": 0.05, "PBEsol": 0.06, "RPBE": 0.06, "optB86b-vdW": 0.05}, "activation energy at a fixed concentration of vacancies, eV": {"r²SCAN": 2.05, "PBEsol": 2.11, "RPBE": 1.87, "optB86b-vdW": 1.98}, "r²SCAN binding energy of a pair 4.78 Å apart, eV": 0.0, "the path's highest hop that moves the guest": {"in which": "the guest moves 2.68 Å", "its top over the lowest pair, eV": {"r²SCAN": 2.1, "PBEsol": 2.17, "RPBE": 1.92, "optB86b-vdW": 2.04}}, "directions": "That barrier is for travel in all three dimensions.", "agreement": "r²SCAN, PBEsol, RPBE and optB86b-vdW put the migration barrier from 1.92 to 2.17 eV, a spread of 12% of r²SCAN's value."}, "rates": {"about": "Each is log₁₀ of a rate in s⁻¹, as ν exp(−E/kT) with that functional's energy. ν is 3.7 THz, the frequency in a sine-shaped well of the limiting hop's r²SCAN height, length and mass. That leaves out the entropy and the number of equivalent hops, which can add two or more decades, and an error of 0.1 eV is 0.75 decades at 400 °C.", "one pair's passages over the highest saddle": {"100 °C": {"r²SCAN": -15.7, "PBEsol": -16.8, "RPBE": -13.4, "optB86b-vdW": -14.9}, "400 °C": {"r²SCAN": -3.1, "PBEsol": -3.7, "RPBE": -1.8, "optB86b-vdW": -2.7}, "800 °C": {"r²SCAN": 2.7, "PBEsol": 2.4, "RPBE": 3.5, "optB86b-vdW": 3.0}}, "one guest atom's, with equilibrium vacancies": {"100 °C": {"r²SCAN": -59.0, "PBEsol": -63.1, "RPBE": -54.9, "optB86b-vdW": -59.2}, "400 °C": {"r²SCAN": -27.1, "PBEsol": -29.4, "RPBE": -24.8, "optB86b-vdW": -27.2}, "800 °C": {"r²SCAN": -12.3, "PBEsol": -13.7, "RPBE": -10.9, "optB86b-vdW": -12.4}}}, "the lowest form, in r²SCAN": {"form": "The guest is on a site of Re, 0.06 Å from its centre. Empty site: Re (4.5 Å from the guest).", "guest's nearest atoms' distances, Å": {"Re": [2.68, 2.68, 2.68, 2.74, 2.74, 2.74, 2.74, 2.75, 2.75, 2.79, 2.79, 2.79]}, "guest's Bader charge, e": -0.48, "guest's Bader volume, Å³": 14.3, "guest's moment, μB": 0.0, "relaxation volume, Å³": -5.9, "atoms around the guest (x y z from it, Å)": "Re 0.00 1.60 -2.16; Re -1.38 -0.80 -2.16; Re 1.39 -0.80 -2.16; Re 1.36 2.38 0.10; Re -1.38 -2.37 0.10; Re -2.74 -0.02 0.09; Re -1.36 2.38 0.09; Re 2.75 -0.02 0.10; Re 1.39 -2.37 0.10; Re 1.36 -0.79 2.30; Re -1.36 -0.79 2.30; Re 0.01 1.58 2.30"}, "the highest saddle, in r²SCAN": {"on a hop in which": "the guest moves 2.68 Å", "guest's nearest atoms' distances, Å": {"Re": [2.55, 2.55, 2.55, 2.56, 3.01, 3.01, 3.02, 3.02]}, "guest's Bader charge, e": -0.37, "guest's Bader volume, Å³": 17.3, "guest's moment, μB": 0.0, "relaxation volume, Å³": -3.1, "atoms around the guest (x y z from it, Å)": "Re 0.76 -2.12 -1.20; Re 2.21 0.41 -1.20; Re -0.76 2.12 1.21; Re -2.22 -0.40 1.21; Re -0.64 -2.73 1.09; Re -2.06 -1.91 -1.09; Re 2.05 1.93 1.09; Re 0.63 2.74 -1.09; Re 0.65 -0.37 -3.28; Re -0.66 0.39 3.29"}, "path": {"about": "Energies here are r²SCAN's with the quicker settings, over form A, which is the lowest with the final ones. These hops can be repeated without end, and each round advances the guest by 1.38 Å along [0 1 0] on average.", "forms": {"A": {"energy, eV": 0.0, "form": "The guest is on a site of Re, 0.06 Å from its centre. Empty site: Re (4.5 Å from the guest)."}, "B": {"energy, eV": 0.12, "form": "The guest is on a site of Re, 0.04 Å from its centre. Empty site: Re (2.7 Å from the guest)."}}, "hops": [{"from": "A", "to": "B", "in which": "an atom of Re moves 2.68 Å", "top, eV": 1.9}, {"from": "B", "to": "B", "in which": "the guest moves 2.68 Å", "top, eV": 2.21}, {"from": "B", "to": "A", "in which": "an atom of Re moves 2.68 Å", "top, eV": 1.9}]}, "run_times": ["r²SCAN relaxation of the perfect supercell, in our DFT code (96 atoms): 49 s on 16 vCPUs (AMD EPYC).", "r²SCAN single points at the full cutoff, on the fine mesh with a search for lower electronic states, and on the coarse mesh, in our DFT code, 2 runs (95 to 96 atoms): 520 to 532 s each on 16 vCPUs (AMD EPYC).", "single points in PBEsol, RPBE, optB86b-vdW, in our DFT code, 2 runs (95 to 96 atoms): 114 to 126 s each on 8 vCPUs (AMD EPYC).", "relaxations of a reference crystal or molecule in each functional, in our DFT code, 4 runs (1 to 2 atoms): 6 to 14 s each on 8 vCPUs (AMD EPYC).", "a search for forms and paths with the learned potential PET-OMat-S 1.0, which only proposes structures (95 atoms): 319 s on 8 vCPUs (AMD EPYC).", "a stretch of the search for the lowest path, which is many r²SCAN relaxations and elastic bands, in our DFT code (95 atoms): 111 s on one H100.", "r²SCAN single points at the full cutoff, on the fine mesh with a search for lower electronic states, and on the coarse mesh, in our DFT code, 6 runs (95 to 96 atoms): 32 to 42 s each on one H100.", "single points in PBEsol, RPBE, optB86b-vdW, in our DFT code, 2 runs (95 to 96 atoms): 11 to 32 s each on one H100.", "a search for single sites' forms with the learned potential PET-OMat-S 1.0, which only proposes structures, 2 runs (95 to 96 atoms): 39 to 129 s each on 4 vCPUs (AMD EPYC).", "r²SCAN relaxations of one site, in our DFT code, 2 runs (95 to 96 atoms): 41 to 149 s each on 8 vCPUs (AMD EPYC, AMD EPYC 9755)."]}